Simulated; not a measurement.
{"formula": "SrCrU2N5", "space_group": "Immm", "property": "effective masses", "method": {"name": "r²SCAN without spin–orbit coupling or phonons, as the bare bands' conductivity masses, averaged over each edge's carriers at 300 K", "program": "The DFT code and BoltzTraP2 26.3.1", "known_error": "We have no test on magnets or on bands as narrow as its holes', whose masses depend strongly on the functional, and whose real carriers often hop as small polarons."}, "notes": ["A carrier's mass is the harmonic mean over directions.", "The distance to the next band is the least at one k-point, among the states within 0.1 eV of the edge.", "The masses are averaged over magnetic domains.", "The moments are held in their order, which a real crystal may have lost at 300 K. Another order, even of nearly the same energy, can halve or double a heavy mass.", "In reality an actinide's 5f bands are much changed by spin–orbit coupling and by correlation, which are left out, so the figures for any edge that is made of them are only a rough guide.", "The remaining notes are on the crystal's structure and ground state.", "A partly filled 5f shell has several states in r²SCAN, and a calculation can end in one that is up to 0.1 eV per atom above the lowest, with another gap and another ranking of the magnetic orders. In our tests against measurement, r²SCAN bound U₂N₃ too strongly, by 0.12 to 0.15 eV per atom, though it had UN's formation energy right.", "The ground state's moments on uranium are the spins alone, without the orbital moments that spin–orbit coupling brings. The real moments on uranium, and their order, may be quite different, or they may vanish.", "r²SCAN puts the filled 5f levels of uranium too high and the empty ones too low, so the real gap may be much wider than r²SCAN's.", "With spin–orbit coupling a gap in r²SCAN is usually too narrow, so it needn't be nearer the real one than the gap without.", "r²SCAN can choose the wrong magnetic order, or give one to a crystal that really has none."], "caution": "Some of these results are doubtful; see the notes after them.", "values": {"electron_mass_mₑ": 2.9, "electron_masses_by_direction_mₑ": {"along c": 1.6, "along b": 3.5, "along a": 8.6}, "electron_density_of_states_mass_mₑ": 4.9, "effective_density_of_conduction_states_at_300_K_per_cm3": 2.8e+20, "distance_to_the_next_conduction_band_of_its_spin_eV": 0.11, "hole_mass_mₑ": 6.7, "hole_masses_by_direction_mₑ": {"along b": 6.0, "along c": 6.3, "along a": 8.1}, "hole_density_of_states_mass_mₑ": 11, "effective_density_of_valence_states_at_300_K_per_cm3": 8.9e+20, "distance_to_the_next_valence_band_of_its_spin_eV": 0.19}, "structure": {"cell": {"a": 3.817, "b": 5.757, "c": 10.999}, "sites": [["Sr", "2a", 0, 0, 0], ["Cr", "2c", 0.5, 0.5, 0], ["U", "4j", 0.5, 0, 0.296], ["N", "2d", 0.5, 0, 0.5], ["N", "8l", 0, 0.2347, 0.3516]], "relaxed_in": "r²SCAN", "starting_structure": "a calculated one, made by putting other elements into a structure from the Materials Project or the Crystallography Open Database and relaxing it with the learned potential PET-OMat"}, "ground_state": {"method": "r²SCAN", "program": "dft", "energy_above_hull_meV_per_atom": 28, "magnetic_order": "antiferromagnetic"}, "notes_on_the_results": {"notes": ["Spin–orbit coupling, which is left out, takes much of r²SCAN's gap, so the real masses may be far from these, and even several times lighter.", "HSE06 puts a band edge in another valley, so the masses may differ from these.", "The gap of these bands, 0.19 eV, is well under HSE06's, 1.43, so their edges may be other states than the real ones, or have other shapes.", "The real crystal may be a metal, without these band edges.", "The magnetic cell is twice as large as the crystal's primitive cell. That folds the bands, so the next band can be the same one, brought from another wavevector.", "The remaining notes are on the crystal's structure and ground state.", "In its magnetic order, a distortion shifts atoms by up to 0.03 Å, which is averaged out in the structure that is given."]}, "run_times": {"this_property": ["r²SCAN single point with band energies, 6 runs (18 atoms, 512 k-points, spin-polarised): from 74 s (bands at 274 k-points) to 3.7 min (bands at 320 k-points) on 16 vCPUs, summing to 13 min.", "BoltzTraP2, band interpolation and Boltzmann transport (18 atoms, 14 bands, 571 irreducible k-points): 11 s on 4 vCPUs (AMD EPYC).", "Together these used 3.4 vCPU-hours."]}}